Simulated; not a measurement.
{"formula": "La3Cr2N6", "space_group": "I4/mmm", "property": "phonon spectrum", "method": {"name": "harmonic phonons by finite displacements in r²SCAN", "program": "Our DFT code for the forces and phonopy 4.13 for the interpolation, with our own scripts for the force constants and sums", "known_error": "In our tests of r²SCAN, 11 of 136 crystals with a measured structure had an imaginary mode, and in 7 crystals whose lowest mode was at 20i to 73i cm⁻¹, VASP's lay within 9 cm⁻¹ of it."}, "notes": ["The force constants are from frozen waves at 10 distinct wavevectors, on a superlattice that is at least 10 Å across.", "The electrons are smeared by 0.15 eV, which weakens any anomaly that comes from the Fermi surface.", "The zone's boundary is listed only where a wave doubles the cell.", "The k-points can move a metal's low modes far: in our tests a denser mesh raised one by half in one metal, and made a large imaginary one real in another.", "The spectrum is that of this magnetic state, and weak moments that the real metal lacks could hide an instability.", "The dispersion's lines are in the reciprocal axes of the conventional cell, and run from Γ up to the wave that doubles the primitive cell. A point with * is interpolated, which is least sure for the lowest branches, and can make a real mode imaginary.", "A negative frequency is an imaginary one.", "Wavevectors q are in the reciprocal axes of the conventional cell.", "The remaining notes are on the crystal's structure and ground state.", "r²SCAN can give a metal moments that are too large, or that the real one lacks, and can choose the wrong order."], "caution": "Some of these results are doubtful; see the notes after them.", "values": {"has_imaginary_modes": true, "most_imaginary_frequency_cm-1": -370, "most_imaginary_at": "q = (1/4, 1/4, 0)", "highest_frequency_cm-1": 639, "optical_frequencies_at_gamma_cm-1": [-111, -111, -57, -57, 106, 106, 114, 114, 148, 160, 188, 188, 195, 200, 200, 216, 262, 303, 311, 311, 330, 330, 356, 463, 490, 541, 541, 547, 547, 639], "frequencies_at_zone_boundary_cm-1": {"q = (0, 0, 1)": [-112, -112, -59, -59, 55, 55, 74, 74, 96, 99, 125, 125, 165, 194, 194, 194, 195, 195, 233, 252, 310, 315, 315, 325, 325, 375, 420, 513, 542, 542, 547, 547, 638], "q = (1/2, 0, 1/2)": [68, 99, 108, 110, 111, 111, 113, 117, 118, 119, 155, 202, 204, 228, 248, 279, 283, 289, 322, 338, 358, 415, 430, 431, 433, 439, 444, 460, 474, 488, 515, 574, 576], "q = (1/2, 1/2, 0)": [93, 104, 112, 116, 127, 140, 141, 148, 150, 156, 169, 178, 193, 196, 217, 231, 236, 238, 252, 316, 317, 327, 328, 390, 393, 403, 405, 479, 480, 573, 606, 615, 616]}, "dispersion_cm-1": {"(ζ, 0, 0)": {"ζ = 0": [-111, -111, -57, -57, 0, 0, 0, 106, 106, 114, 114, 148, 160, 188, 188, 195, 200, 200, 216, 262, 303, 311, 311, 330, 330, 356, 463, 490, 541, 541, 547, 547, 639], "ζ = 1/2": [68, 99, 108, 111, 111, 112, 112, 117, 118, 119, 155, 202, 204, 228, 247, 279, 283, 289, 322, 339, 356, 417, 428, 431, 433, 439, 445, 460, 475, 487, 516, 573, 577], "ζ = 5/6*": [-235, -217, -127, -99, 67, 71, 72, 76, 113, 118, 123, 132, 168, 186, 190, 199, 215, 216, 243, 265, 293, 319, 329, 342, 350, 386, 419, 505, 519, 528, 540, 561, 626], "ζ = 1": [-112, -112, -59, -59, 55, 55, 74, 74, 96, 99, 125, 125, 165, 194, 194, 194, 195, 195, 233, 252, 310, 315, 315, 325, 325, 375, 420, 513, 542, 542, 547, 547, 638]}, "(ζ, ζ, 0)": {"ζ = 0": [-111, -111, -57, -57, 0, 0, 0, 106, 106, 114, 114, 148, 160, 188, 188, 195, 200, 200, 216, 262, 303, 311, 311, 330, 330, 356, 463, 490, 541, 541, 547, 547, 639], "ζ = 1/4": [-370, -356, -206, -201, 59, 96, 112, 117, 118, 132, 140, 160, 200, 201, 206, 209, 237, 238, 254, 264, 285, 356, 367, 369, 415, 420, 423, 438, 444, 494, 586, 592, 601], "ζ = 1/2": [93, 104, 112, 116, 127, 140, 141, 148, 150, 156, 169, 178, 193, 196, 217, 231, 236, 238, 252, 316, 317, 327, 328, 390, 393, 403, 405, 479, 480, 573, 606, 615, 616]}, "(0, 0, ζ)": {"ζ = 0": [-111, -111, -57, -57, 0, 0, 0, 106, 106, 114, 114, 148, 160, 188, 188, 195, 200, 200, 216, 262, 303, 311, 311, 330, 330, 356, 463, 490, 541, 541, 547, 547, 639], "ζ = 1/2": [-112, -112, -58, -58, 33, 33, 53, 91, 91, 122, 122, 131, 165, 190, 190, 193, 198, 198, 226, 257, 307, 313, 313, 328, 328, 363, 440, 505, 541, 541, 547, 547, 638], "ζ = 1": [-112, -112, -59, -59, 55, 55, 74, 74, 96, 99, 125, 125, 165, 194, 194, 194, 195, 195, 233, 252, 310, 315, 315, 325, 325, 375, 420, 513, 542, 542, 547, 547, 638]}}, "density_of_states": {"bin_width_cm-1": 40, "percent_of_modes": [1, 3, 12, 10, 7, 9, 8, 5, 6, 6, 6, 5, 4, 3, 6, 2], "percent_imaginary": 9.6}, "mean_frequency_cm-1": null, "zero_point_energy_meV_per_atom": null, "vibrational_entropy_J_per_K_mol_atoms": null, "isochoric_heat_capacity_J_per_K_mol_atoms": null}, "structure": {"cell": {"a": 3.846, "c": 20.055}, "sites": [["La", "2a", 0, 0, 0], ["La", "4e", 0, 0, 0.1802], ["Cr", "4e", 0, 0, 0.3982], ["N", "4e", 0, 0, 0.3066], ["N", "8g", 0, 0.5, 0.0866]], "relaxed_in": "r²SCAN", "starting_structure": "a calculated one from the Materials Project"}, "ground_state": {"method": "r²SCAN", "program": "our DFT code", "energy_above_hull_meV_per_atom": 111, "magnetic_order": "antiferromagnetic"}, "notes_on_the_results": {"notes": ["Those differ slightly, which adds to the error of any difference between the runs, and can by itself fail a check.", "The imaginary modes weren't calculated again with more k-points, although too few can make one where the bands are steep.", "There are imaginary modes at 6 of the 10 wavevectors that were calculated. The lowest calculated mode is 370i cm⁻¹ at q = (1/4, 1/4, 0). It has 86% of its kinetic energy on N and 14% on Cr, and moves the atoms mostly perpendicular to c. N moves furthest. So in r²SCAN the crystal would distort at 0 K, but that functional can invent such a mode in a magnetic metal. In our test it gave a stable ferromagnet (hcp Co) a mode of about 250i cm⁻¹ in two codes, where PBEsol has a real one at 266 cm⁻¹.", "The sums over the modes don't count as values, since they need every mode to be real. With every imaginary mode, which is 9.6% of all, taken as a real one of the same size, the sums over the zone give a mean frequency of 283 cm⁻¹, a zero-point energy of 52.7 meV per atom, and at 298 K an entropy of 23.9 and a heat capacity of 20.9 J/(K·mol of atoms).", "The forces are those of its calculated antiferromagnetic order at 0 K."]}, "run_times": {"this_property": ["Our DFT code, r²SCAN single point, 68 runs (spin-polarised): from 30 s (11 atoms, 1,024 k-points) to 9.6 min (44 atoms, 256 k-points) on 16 vCPUs, summing to 5.6 h.", "Our DFT code, r²SCAN single point (44 atoms, 256 k-points, spin-polarised): 32 min on 16 vCPUs (AMD EPYC).", "phonopy, phonon spectrum and thermal properties from given force constants (11 atoms): 2 s on 4 vCPUs (AMD EPYC).", "phonopy, phonon density of states from given force constants (11 atoms): 2 s on 4 vCPUs (AMD EPYC).", "phonopy, phonon dispersion from given force constants (11 atoms): 1 s on 4 vCPUs (AMD EPYC).", "Together these used 98 vCPU-hours."]}}